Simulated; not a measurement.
{"formula": "Tl3(SO4)F", "space_group": "P-43m", "property": "effective masses", "method": {"name": "r²SCAN without spin–orbit coupling or phonons, as the bare bands' conductivity masses, averaged over each edge's carriers at 300 K", "program": "The DFT code and BoltzTraP2 26.3.1", "known_error": "Without spin–orbit coupling, masses in compounds of Tl, Pb, Bi, Po or At can be far off, and in our tests on two lead chalcogenides were about four times the measured ones or more."}, "notes": ["The distance to the next band is the least at one k-point, among the states within 0.1 eV of the edge.", "Spin–orbit coupling on its heavy atoms can change the masses markedly.", "The remaining notes are on the crystal's structure and ground state.", "The gap in r²SCAN is typically 20 to 30% too narrow, by our tests.", "With spin–orbit coupling a gap in r²SCAN is usually too narrow, so it needn't be nearer the real one than the gap without."], "values": {"electron_mass_mₑ": 0.33, "electron_density_of_states_mass_mₑ": 0.33, "effective_density_of_conduction_states_at_300_K_per_cm3": 4.7e+18, "conduction_bottom_at": "R", "distance_to_the_next_conduction_band_eV": 1.24, "hole_mass_mₑ": 1.1, "hole_density_of_states_mass_mₑ": 2.3, "effective_density_of_valence_states_at_300_K_per_cm3": 8.6e+19, "valence_top_at": "X", "distance_to_the_next_valence_band_eV": 0.53}, "structure": {"cell": {"a": 5.583}, "sites": [["Tl", "3c", 0, 0.5, 0.5], ["S", "1a", 0, 0, 0], ["O", "4e", 0.1538, 0.1538, 0.1538], ["F", "1b", 0.5, 0.5, 0.5]], "relaxed_in": "r²SCAN", "starting_structure": "a calculated one, made by putting other elements into a structure from the Materials Project or the Crystallography Open Database and relaxing it with the learned potential PET-OMat"}, "ground_state": {"method": "r²SCAN", "program": "dft", "energy_above_hull_meV_per_atom": 34, "magnetic_order": "none"}, "run_times": {"this_property": ["r²SCAN single point with band energies, 4 runs (9 atoms, 54 k-points): from 4 s (bands at 8 k-points) to 19 s (bands at 141 k-points) on 4 vCPUs (Intel Xeon), summing to 50 s.", "r²SCAN single point with band energies, 2 runs (9 atoms, 54 k-points, bands at 320 k-points): 5 to 6 s each on 16 vCPUs (AMD EPYC).", "BoltzTraP2, band interpolation and Boltzmann transport (9 atoms, 3 bands, 253 irreducible k-points): 16 s on 4 vCPUs (AMD EPYC).", "Together these used 7.3 vCPU-minutes."]}}